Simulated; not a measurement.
{"material": "amorphous Ge₀.₆Hf₀.₄O₂ on GaN", "family": "amorphous insulators on GaN and silicon carbide", "design": {"channel": "GaN", "host": "Ge", "guest": "Hf", "share": 0.4, "nitrogen": 0}, "what": "one periodic stack of amorphous Ge₀.₆Hf₀.₄O₂ and GaN(0001), with two interfaces", "formula": "Ga120Hf15Ge23H18N120O85", "method": "Quenched from the melt with the learned potential PET-MAD, and partly relaxed in r²SCAN with the channel's inner planes held. The barriers use this stack's line-up, HSE06 edges for the channel, and dielectric-dependent PBE0 edges for the vibrating glass. The channel is two mirrored halves, whose backs are capped with hydrogen and face each other across a gap.", "check_against_measurements": {"summary": "Barriers for holes were compared with 18 photoemission values from three groups, mostly of simple oxides on GaN. A change of insulator within one group's values was 0.63 eV off, against 1.03 eV for predicting no change, but among the metal oxides alone it was hardly better than predicting no change. Barriers for electrons failed the same check (1.6 eV off, no better than no change), and oxynitrides, the interface's own dipole and the other properties are unchecked.", "properties": {"barrier for holes": {"bar": "missed, with an error in a change of 0.63 eV, where 0.5 was allowed and predicting no change gives 1.03", "least_change_taken_as_resolved": "0.65 eV"}}, "failed": {"barrier for electrons": "an error in a change of 1.63 eV, against a bar of 0.50 and 1.60 for predicting no change"}}, "known_limit": "Against 12 measured cases on GaN and SiC, ten of this method's conduction edges were within about 0.8 eV, as often high as low. MgO's was about 3 eV too low, and that of an oxide of Al and Ti 1.5 eV too high. So a change in the barrier for electrons between insulators was no better than predicting none.", "caveats": ["By our own rule, a cell is partly crystallised if its cations' strongest Bragg peak is over half a perfect crystal's. Glassy ones have 0.15 to 0.4 of it, and some lie between.", "The hybrid's gaps of these glasses can miss those of real films by about 2 eV either way. Silica's is 9.9 eV against a measured 8.9 (Afanas'ev and Stesmans, 2000), and MgO's barriers on GaN are 2.3 eV for holes and 0.1 for electrons, against a measured 1.2 and 2.8 (Supardan and colleagues, 2019)."], "quench_ps": 13.8, "partly_crystallised": false, "strongest_bragg_peak_of_the_cations": 0.231, "barriers_ev": {"electrons": 1.419, "holes": 1.286}, "r2scan_gap_at_one_k_point_ev": 2.407, "largest_force_left_ev_angstrom": 0.143, "structure_from_learned_potential": {"lattice_angstrom": [[9.567, 5.524, 0.0], [-9.567, 5.524, 0.0], [0.0, 0.0, 47.154]], "sites_fractional": [["Ga", 0.9994, 0.4963, 0.5928], ["Ga", 0.1667, 0.825, 0.5948], ["Ga", 0.9924, 0.9876, 0.5984], ["Ga", 0.1643, 0.3279, 0.5909], ["Ga", 0.335, 0.6648, 0.5927], ["Ga", 0.328, 0.1619, 0.5943], ["Ga", 0.4961, 0.4952, 0.5949], ["Ga", 0.6731, 0.8256, 0.5976], ["Ga", 0.5017, 0.004, 0.5953], ["Ga", 0.672, 0.3358, 0.5968], ["Ga", 0.8343, 0.6799, 0.594], ["Ga", 0.8335, 0.1642, 0.5937], ["N", 0.1684, 0.6614, 0.5804], ["N", 0.3301, 0.9951, 0.5815], ["N", 0.16, 0.1574, 0.581], ["N", 0.3321, 0.4974, 0.5804], ["N", 0.5046, 0.8346, 0.5833], ["N", 0.5003, 0.3295, 0.5829], ["N", 0.6583, 0.6581, 0.5802], ["N", 0.8315, 0.9968, 0.582], ["N", 0.6695, 0.1699, 0.5815], ["N", 0.8364, 0.5077, 0.5824], ["N", 0.0092, 0.8349, 0.5808], ["N", 0.9975, 0.3308, 0.5797], ["Ga", 0.1669, 0.6665, 0.5393], ["Ga", 0.3326, 0.999, 0.5402], ["Ga", 0.1649, 0.1636, 0.54], ["Ga", 0.3339, 0.5, 0.5392], ["Ga", 0.5022, 0.8345, 0.5408], ["Ga", 0.5006, 0.333, 0.5407], ["Ga", 0.6654, 0.6661, 0.5396], ["Ga", 0.8335, 0.999, 0.5406], ["Ga", 0.6672, 0.1675, 0.5402], ["Ga", 0.8332, 0.5013, 0.5404], ["Ga", 0.0017, 0.8346, 0.54], ["Ga", 0.9991, 0.3327, 0.5389], ["N", 0.0, 0.5, 0.5264], ["N", 0.1667, 0.8333, 0.5264], ["N", 0.0, 0.0, 0.5264], ["N", 0.1667, 0.3333, 0.5264], ["N", 0.3333, 0.6667, 0.5264], ["N", 0.3333, 0.1667, 0.5264], ["N", 0.5, 0.5, 0.5264], ["N", 0.6667, 0.8333, 0.5264], ["N", 0.5, 0.0, 0.5264], ["N", 0.6667, 0.3333, 0.5264], ["N", 0.8333, 0.6667, 0.5264], ["N", 0.8333, 0.1667, 0.5264], ["Ga", 0.0, 0.5, 0.4849], ["Ga", 0.1667, 0.8333, 0.4849], ["Ga", 0.0, 0.0, 0.4849], ["Ga", 0.1667, 0.3333, 0.4849], ["Ga", 0.3333, 0.6667, 0.4849], ["Ga", 0.3333, 0.1667, 0.4849], ["Ga", 0.5, 0.5, 0.4849], ["Ga", 0.6667, 0.8333, 0.4849], ["Ga", 0.5, 0.0, 0.4849], ["Ga", 0.6667, 0.3333, 0.4849], ["Ga", 0.8333, 0.6667, 0.4849], ["Ga", 0.8333, 0.1667, 0.4849], ["N", 0.1667, 0.6667, 0.4713], ["N", 0.3333, 1.0, 0.4713], ["N", 0.1667, 0.1667, 0.4713], ["N", 0.3333, 0.5, 0.4713], ["N", 0.5, 0.8333, 0.4713], ["N", 0.5, 0.3333, 0.4713], ["N", 0.6667, 0.6667, 0.4713], ["N", 0.8333, 1.0, 0.4713], ["N", 0.6667, 0.1667, 0.4713], ["N", 0.8333, 0.5, 0.4713], ["N", 0.0, 0.8333, 0.4713], ["N", 1.0, 0.3333, 0.4713], ["Ga", 0.1667, 0.6667, 0.4298], ["Ga", 0.3333, 1.0, 0.4298], ["Ga", 0.1667, 0.1667, 0.4298], ["Ga", 0.3333, 0.5, 0.4298], ["Ga", 0.5, 0.8333, 0.4298], ["Ga", 0.5, 0.3333, 0.4298], ["Ga", 0.6667, 0.6667, 0.4298], ["Ga", 0.8333, 1.0, 0.4298], ["Ga", 0.6667, 0.1667, 0.4298], ["Ga", 0.8333, 0.5, 0.4298], ["Ga", 0.0, 0.8333, 0.4298], ["Ga", 1.0, 0.3333, 0.4298], ["N", 0.0, 0.5, 0.4162], ["N", 0.1667, 0.8333, 0.4162], ["N", 0.0, 0.0, 0.4162], ["N", 0.1667, 0.3333, 0.4162], ["N", 0.3333, 0.6667, 0.4162], ["N", 0.3333, 0.1667, 0.4162], ["N", 0.5, 0.5, 0.4162], ["N", 0.6667, 0.8333, 0.4162], ["N", 0.5, 0.0, 0.4162], ["N", 0.6667, 0.3333, 0.4162], ["N", 0.8333, 0.6667, 0.4162], ["N", 0.8333, 0.1667, 0.4162], ["Ga", 0.0, 0.5, 0.3747], ["Ga", 0.1667, 0.8333, 0.3747], ["Ga", 0.0, 0.0, 0.3747], ["Ga", 0.1667, 0.3333, 0.3747], ["Ga", 0.3333, 0.6667, 0.3747], ["Ga", 0.3333, 0.1667, 0.3747], ["Ga", 0.5, 0.5, 0.3747], ["Ga", 0.6667, 0.8333, 0.3747], ["Ga", 0.5, 0.0, 0.3747], ["Ga", 0.6667, 0.3333, 0.3747], ["Ga", 0.8333, 0.6667, 0.3747], ["Ga", 0.8333, 0.1667, 0.3747], ["N", 0.1667, 0.6667, 0.3611], ["N", 0.3333, 1.0, 0.3611], ["N", 0.1667, 0.1667, 0.3611], ["N", 0.3333, 0.5, 0.3611], ["N", 0.5, 0.8333, 0.3611], ["N", 0.5, 0.3333, 0.3611], ["N", 0.6667, 0.6667, 0.3611], ["N", 0.8333, 1.0, 0.3611], ["N", 0.6667, 0.1667, 0.3611], ["N", 0.8333, 0.5, 0.3611], ["N", 0.0, 0.8333, 0.3611], ["N", 1.0, 0.3333, 0.3611], ["H", 0.3333, 1.0, 0.3395], ["H", 0.1667, 0.1667, 0.3395], ["H", 0.3333, 0.5, 0.3395], ["H", 0.5, 0.8333, 0.3395], ["H", 0.6667, 0.6667, 0.3395], ["H", 0.6667, 0.1667, 0.3395], ["H", 0.8333, 0.5, 0.3395], ["H", 0.0, 0.8333, 0.3395], ["H", 1.0, 0.3333, 0.3395], ["Ga", 0.0013, 0.5011, 0.0009], ["Ga", 0.1684, 0.8354, 0.0001], ["Ga", 0.0017, 0.9992, 0.0011], ["Ga", 0.1637, 0.3314, 0.9999], ["Ga", 0.3317, 0.6681, 0.0014], ["Ga", 0.3383, 0.1711, 0.9987], ["Ga", 0.4971, 0.5006, 0.0009], ["Ga", 0.6657, 0.836, 0.0015], ["Ga", 0.5027, 0.9995, 0.0006], ["Ga", 0.6683, 0.3408, 0.999], ["Ga", 0.8359, 0.6686, 0.9997], ["Ga", 0.8333, 0.1665, 0.0005], ["N", 0.166, 0.6695, 0.0141], ["N", 0.3371, 0.003, 0.013], ["N", 0.1697, 0.1662, 0.0132], ["N", 0.3289, 0.4977, 0.0139], ["N", 0.5, 0.8353, 0.0152], ["N", 0.5015, 0.3363, 0.0138], ["N", 0.6672, 0.6684, 0.013], ["N", 0.8352, 0.0013, 0.014], ["N", 0.6684, 0.1712, 0.0122], ["N", 0.8335, 0.5021, 0.0142], ["N", 0.0021, 0.8351, 0.0141], ["N", 0.9979, 0.3312, 0.0141], ["Ga", 0.1665, 0.6672, 0.0552], ["Ga", 0.3338, 0.0006, 0.0546], ["Ga", 0.1678, 0.1668, 0.0547], ["Ga", 0.3326, 0.4993, 0.0551], ["Ga", 0.4999, 0.8337, 0.0558], ["Ga", 0.5003, 0.3334, 0.0549], ["Ga", 0.6671, 0.6667, 0.0548], ["Ga", 0.8338, 0.0003, 0.0553], ["Ga", 0.6671, 0.1679, 0.0546], ["Ga", 0.8332, 0.5002, 0.055], ["Ga", 0.0003, 0.8333, 0.0552], ["Ga", 0.9999, 0.3331, 0.0552], ["N", 0.0, 0.5, 0.0687], ["N", 0.1667, 0.8333, 0.0687], ["N", 0.0, 0.0, 0.0687], ["N", 0.1667, 0.3333, 0.0687], ["N", 0.3333, 0.6667, 0.0687], ["N", 0.3333, 0.1667, 0.0687], ["N", 0.5, 0.5, 0.0687], ["N", 0.6667, 0.8333, 0.0687], ["N", 0.5, 0.0, 0.0687], ["N", 0.6667, 0.3333, 0.0687], ["N", 0.8333, 0.6667, 0.0687], ["N", 0.8333, 0.1667, 0.0687], ["Ga", 0.0, 0.5, 0.1102], ["Ga", 0.1667, 0.8333, 0.1102], ["Ga", 0.0, 0.0, 0.1102], ["Ga", 0.1667, 0.3333, 0.1102], ["Ga", 0.3333, 0.6667, 0.1102], ["Ga", 0.3333, 0.1667, 0.1102], ["Ga", 0.5, 0.5, 0.1102], ["Ga", 0.6667, 0.8333, 0.1102], ["Ga", 0.5, 0.0, 0.1102], ["Ga", 0.6667, 0.3333, 0.1102], ["Ga", 0.8333, 0.6667, 0.1102], ["Ga", 0.8333, 0.1667, 0.1102], ["N", 0.1667, 0.6667, 0.1237], ["N", 0.3333, 1.0, 0.1237], ["N", 0.1667, 0.1667, 0.1237], ["N", 0.3333, 0.5, 0.1237], ["N", 0.5, 0.8333, 0.1237], ["N", 0.5, 0.3333, 0.1237], ["N", 0.6667, 0.6667, 0.1237], ["N", 0.8333, 1.0, 0.1237], ["N", 0.6667, 0.1667, 0.1237], ["N", 0.8333, 0.5, 0.1237], ["N", 0.0, 0.8333, 0.1237], ["N", 1.0, 0.3333, 0.1237], ["Ga", 0.1667, 0.6667, 0.1652], ["Ga", 0.3333, 1.0, 0.1652], ["Ga", 0.1667, 0.1667, 0.1652], ["Ga", 0.3333, 0.5, 0.1652], ["Ga", 0.5, 0.8333, 0.1652], ["Ga", 0.5, 0.3333, 0.1652], ["Ga", 0.6667, 0.6667, 0.1652], ["Ga", 0.8333, 1.0, 0.1652], ["Ga", 0.6667, 0.1667, 0.1652], ["Ga", 0.8333, 0.5, 0.1652], ["Ga", 0.0, 0.8333, 0.1652], ["Ga", 1.0, 0.3333, 0.1652], ["N", 0.0, 0.5, 0.1788], ["N", 0.1667, 0.8333, 0.1788], ["N", 0.0, 0.0, 0.1788], ["N", 0.1667, 0.3333, 0.1788], ["N", 0.3333, 0.6667, 0.1788], ["N", 0.3333, 0.1667, 0.1788], ["N", 0.5, 0.5, 0.1788], ["N", 0.6667, 0.8333, 0.1788], ["N", 0.5, 0.0, 0.1788], ["N", 0.6667, 0.3333, 0.1788], ["N", 0.8333, 0.6667, 0.1788], ["N", 0.8333, 0.1667, 0.1788], ["Ga", 0.0, 0.5, 0.2203], ["Ga", 0.1667, 0.8333, 0.2203], ["Ga", 0.0, 0.0, 0.2203], ["Ga", 0.1667, 0.3333, 0.2203], ["Ga", 0.3333, 0.6667, 0.2203], ["Ga", 0.3333, 0.1667, 0.2203], ["Ga", 0.5, 0.5, 0.2203], ["Ga", 0.6667, 0.8333, 0.2203], ["Ga", 0.5, 0.0, 0.2203], ["Ga", 0.6667, 0.3333, 0.2203], ["Ga", 0.8333, 0.6667, 0.2203], ["Ga", 0.8333, 0.1667, 0.2203], ["N", 0.1667, 0.6667, 0.2339], ["N", 0.3333, 1.0, 0.2339], ["N", 0.1667, 0.1667, 0.2339], ["N", 0.3333, 0.5, 0.2339], ["N", 0.5, 0.8333, 0.2339], ["N", 0.5, 0.3333, 0.2339], ["N", 0.6667, 0.6667, 0.2339], ["N", 0.8333, 1.0, 0.2339], ["N", 0.6667, 0.1667, 0.2339], ["N", 0.8333, 0.5, 0.2339], ["N", 0.0, 0.8333, 0.2339], ["N", 1.0, 0.3333, 0.2339], ["H", 0.3333, 1.0, 0.2555], ["H", 0.1667, 0.1667, 0.2555], ["H", 0.3333, 0.5, 0.2555], ["H", 0.5, 0.8333, 0.2555], ["H", 0.6667, 0.6667, 0.2555], ["H", 0.6667, 0.1667, 0.2555], ["H", 0.8333, 0.5, 0.2555], ["H", 0.0, 0.8333, 0.2555], ["H", 1.0, 0.3333, 0.2555], ["O", 0.4793, 0.443, 0.7995], ["O", 0.0907, 0.0607, 0.8643], ["O", 0.3504, 0.8662, 0.9089], ["Hf", 0.2896, 0.1337, 0.8766], ["Ge", 0.3944, 0.4844, 0.8882], ["Hf", 0.3516, 0.0055, 0.9359], ["O", 0.8779, 0.218, 0.7342], ["O", 0.0833, 0.2713, 0.6773], ["Ge", 0.5062, 0.8475, 0.8048], ["O", 0.9814, 0.5732, 0.7337], ["O", 0.3442, 0.6994, 0.8126], ["O", 0.5689, 0.0007, 0.8254], ["Ge", 0.2871, 0.208, 0.7206], ["Ge", 0.9235, 0.2481, 0.7718], ["O", 0.6741, 0.7329, 0.8644], ["O", 0.5064, 0.9166, 0.7718], ["O", 0.887, 0.3333, 0.6782], ["Hf", 0.7729, 0.6367, 0.885], ["O", 0.3466, 0.3121, 0.9], ["O", 0.3758, 0.1865, 0.96], ["O", 0.4852, 0.1853, 0.9128], ["O", 0.3474, 0.2274, 0.8401], ["O", 0.8312, 0.0299, 0.6895], ["O", 0.1301, 0.7153, 0.7866], ["Ge", 0.9487, 0.0179, 0.885], ["O", 1.0, 0.9282, 0.7819], ["O", 0.1308, 0.297, 0.9617], ["Ge", 0.9959, 0.1519, 0.9467], ["Ge", 0.1717, 0.1985, 0.6537], ["Ge", 0.9904, 0.3051, 0.6504], ["O", 0.6177, 0.8124, 0.6405], ["O", 0.1349, 0.7672, 0.633], ["O", 0.8244, 0.7735, 0.6831], ["Hf", 0.5136, 0.3637, 0.9334], ["O", 0.993, 0.487, 0.9631], ["O", 0.8252, 0.1252, 0.9589], ["Ge", 0.4096, 0.2667, 0.806], ["Hf", 0.5731, 0.5927, 0.8278], ["Ge", 0.4734, 0.6477, 0.6503], ["O", 0.2093, 0.4622, 0.7226], ["O", 0.4873, 0.5009, 0.9615], ["O", 0.9929, 0.9975, 0.9604], ["Ge", 0.1796, 0.6829, 0.8214], ["O", 0.2245, 0.802, 0.8498], ["Ge", 0.7417, 0.3645, 0.6697], ["O", 0.6198, 0.7781, 0.8042], ["O", 0.0385, 0.427, 0.7647], ["O", 0.4001, 0.5128, 0.8529], ["O", 0.8693, 0.6846, 0.9616], ["O", 0.5196, 0.0045, 0.9602], ["O", 0.8032, 0.513, 0.6896], ["O", 0.1795, 0.87, 0.9611], ["O", 0.5843, 0.2344, 0.6829], ["Hf", 0.4149, 0.1091, 0.6615], ["O", 0.4738, 0.6759, 0.7419], ["O", 0.725, 0.2881, 0.8456], ["O", 0.6457, 0.8436, 0.9628], ["Ge", 0.6486, 0.1766, 0.8155], ["O", 0.4123, 0.3885, 0.7242], ["O", 0.7761, 0.1931, 0.7915], ["O", 0.8353, 0.4837, 0.7868], ["O", 0.6086, 0.8359, 0.9147], ["Hf", 0.0103, 0.8373, 0.9352], ["Hf", 0.6763, 0.2448, 0.8899], ["O", 0.347, 0.0901, 0.7276], ["Ge", 0.3866, 0.5325, 0.7188], ["Hf", 0.8295, 0.5249, 0.8286], ["Hf", 0.888, 0.6869, 0.7121], ["Ge", 0.7736, 0.0337, 0.723], ["O", 0.8847, 0.8566, 0.9038], ["O", 0.5571, 0.5566, 0.9095], ["O", 0.0351, 0.4765, 0.6325], ["O", 0.278, 0.1686, 0.7814], ["O", 0.3252, 0.6601, 0.635], ["O", 0.5925, 0.9624, 0.7166], ["Hf", 0.8629, 0.4838, 0.9359], ["Hf", 0.0296, 0.4383, 0.7134], ["O", 0.8567, 0.3464, 0.9085], ["O", 0.3469, 0.6772, 0.9637], ["O", 0.4487, 0.6224, 0.6862], ["O", 0.7234, 0.3831, 0.6339], ["O", 0.3091, 0.1763, 0.6336], ["O", 0.1581, 0.3224, 0.63], ["Ge", 0.996, 0.5621, 0.7714], ["O", 0.8018, 0.013, 0.8689], ["O", 0.4842, 0.8212, 0.863], ["O", 0.5388, 0.2223, 0.7984], ["O", 0.1232, 0.1481, 0.7362], ["O", 0.7706, 0.6625, 0.809], ["O", 1.0, 0.1521, 0.9104], ["O", 0.7874, 0.685, 0.7458], ["O", 0.6583, 0.0781, 0.9098], ["Ge", 0.2552, 0.9136, 0.7146], ["O", 0.0251, 0.5317, 0.829], ["O", 0.6538, 0.4942, 0.852], ["O", 0.8559, 0.164, 0.6326], ["O", 0.6749, 0.3774, 0.9599], ["O", 0.4257, 0.0614, 0.8662], ["O", 0.3111, 0.927, 0.6796], ["Ge", 0.4694, 0.8345, 0.7392], ["O", 0.3237, 0.5597, 0.9097], ["Hf", 0.8258, 0.9072, 0.6585], ["Ge", 0.1612, 0.643, 0.6493], ["Ge", 0.6539, 0.9867, 0.9409], ["O", 0.1894, 0.994, 0.9126], ["O", 0.3017, 0.7999, 0.7308], ["Ge", 0.1037, 0.1014, 0.7727], ["O", 0.4912, 0.0537, 0.6313], ["O", 0.9143, 0.6721, 0.8573], ["O", 0.0784, 0.8492, 0.7162], ["O", 0.2689, 0.1804, 0.6829], ["O", 0.8334, 0.8129, 0.6202], ["O", 0.13, 0.5943, 0.684], ["O", 0.944, 0.661, 0.9126], ["Ge", 0.3706, 0.8848, 0.8721], ["Ge", 0.6438, 0.8629, 0.8778], ["O", 0.4846, 0.5152, 0.6336], ["Hf", 0.4721, 0.6557, 0.9391], ["Hf", 0.7976, 0.8009, 0.7774], ["O", 0.6869, 0.4322, 0.9057], ["O", 0.7888, 0.9499, 0.7525], ["O", 0.0279, 0.0366, 0.6409], ["O", 0.0255, 0.1904, 0.788]]}, "structure_after_r2scan": {"lattice_angstrom": [[9.567, 5.524, 0.0], [-9.567, 5.524, 0.0], [0.0, 0.0, 47.154]], "sites_fractional": [["Ga", 0.0009, 0.4968, 0.5934], ["Ga", 0.166, 0.8263, 0.5944], ["Ga", 0.993, 0.9882, 0.5981], ["Ga", 0.1649, 0.3294, 0.5912], ["Ga", 0.3345, 0.6661, 0.5932], ["Ga", 0.3287, 0.1629, 0.5942], ["Ga", 0.4958, 0.4968, 0.5951], ["Ga", 0.6738, 0.8256, 0.5979], ["Ga", 0.5021, 0.0057, 0.5958], ["Ga", 0.6735, 0.3382, 0.598], ["Ga", 0.8335, 0.6786, 0.594], ["Ga", 0.8339, 0.1647, 0.5938], ["N", 0.1684, 0.6621, 0.5804], ["N", 0.3306, 0.9962, 0.5815], ["N", 0.1608, 0.1592, 0.581], ["N", 0.3319, 0.4989, 0.5805], ["N", 0.5048, 0.8358, 0.5836], ["N", 0.5018, 0.3313, 0.5833], ["N", 0.6579, 0.6582, 0.58], ["N", 0.8319, 0.9969, 0.582], ["N", 0.6702, 0.1721, 0.5819], ["N", 0.8373, 0.5076, 0.5827], ["N", 0.0077, 0.8351, 0.5805], ["N", 0.9982, 0.3316, 0.5798], ["Ga", 0.1669, 0.6664, 0.5393], ["Ga", 0.3327, 0.9992, 0.5402], ["Ga", 0.165, 0.164, 0.54], ["Ga", 0.3339, 0.5003, 0.5394], ["Ga", 0.5022, 0.8347, 0.541], ["Ga", 0.5011, 0.3336, 0.5409], ["Ga", 0.6653, 0.6661, 0.5396], ["Ga", 0.8334, 0.999, 0.5407], ["Ga", 0.6672, 0.168, 0.5405], ["Ga", 0.8333, 0.5013, 0.5406], ["Ga", 0.0015, 0.8347, 0.5398], ["Ga", 0.9993, 0.3329, 0.5391], ["N", 0.0, 0.5, 0.5264], ["N", 0.1667, 0.8333, 0.5264], ["N", 0.0, 0.0, 0.5264], ["N", 0.1667, 0.3333, 0.5264], ["N", 0.3333, 0.6667, 0.5264], ["N", 0.3333, 0.1667, 0.5264], ["N", 0.5, 0.5, 0.5264], ["N", 0.6667, 0.8333, 0.5264], ["N", 0.5, 0.0, 0.5264], ["N", 0.6667, 0.3333, 0.5264], ["N", 0.8333, 0.6667, 0.5264], ["N", 0.8333, 0.1667, 0.5264], ["Ga", 0.0, 0.5, 0.4849], ["Ga", 0.1667, 0.8333, 0.4849], ["Ga", 0.0, 0.0, 0.4849], ["Ga", 0.1667, 0.3333, 0.4849], ["Ga", 0.3333, 0.6667, 0.4849], ["Ga", 0.3333, 0.1667, 0.4849], ["Ga", 0.5, 0.5, 0.4849], ["Ga", 0.6667, 0.8333, 0.4849], ["Ga", 0.5, 0.0, 0.4849], ["Ga", 0.6667, 0.3333, 0.4849], ["Ga", 0.8333, 0.6667, 0.4849], ["Ga", 0.8333, 0.1667, 0.4849], ["N", 0.1667, 0.6667, 0.4713], ["N", 0.3333, 1.0, 0.4713], ["N", 0.1667, 0.1667, 0.4713], ["N", 0.3333, 0.5, 0.4713], ["N", 0.5, 0.8333, 0.4713], ["N", 0.5, 0.3333, 0.4713], ["N", 0.6667, 0.6667, 0.4713], ["N", 0.8333, 1.0, 0.4713], ["N", 0.6667, 0.1667, 0.4713], ["N", 0.8333, 0.5, 0.4713], ["N", 0.0, 0.8333, 0.4713], ["N", 1.0, 0.3333, 0.4713], ["Ga", 0.1667, 0.6667, 0.4298], ["Ga", 0.3333, 1.0, 0.4298], ["Ga", 0.1667, 0.1667, 0.4298], ["Ga", 0.3333, 0.5, 0.4298], ["Ga", 0.5, 0.8333, 0.4298], ["Ga", 0.5, 0.3333, 0.4298], ["Ga", 0.6667, 0.6667, 0.4298], ["Ga", 0.8333, 1.0, 0.4298], ["Ga", 0.6667, 0.1667, 0.4298], ["Ga", 0.8333, 0.5, 0.4298], ["Ga", 0.0, 0.8333, 0.4298], ["Ga", 1.0, 0.3333, 0.4298], ["N", 0.0, 0.5, 0.4162], ["N", 0.1667, 0.8333, 0.4162], ["N", 0.0, 0.0, 0.4162], ["N", 0.1667, 0.3333, 0.4162], ["N", 0.3333, 0.6667, 0.4162], ["N", 0.3333, 0.1667, 0.4162], ["N", 0.5, 0.5, 0.4162], ["N", 0.6667, 0.8333, 0.4162], ["N", 0.5, 0.0, 0.4162], ["N", 0.6667, 0.3333, 0.4162], ["N", 0.8333, 0.6667, 0.4162], ["N", 0.8333, 0.1667, 0.4162], ["Ga", 0.0, 0.5, 0.3747], ["Ga", 0.1667, 0.8333, 0.3747], ["Ga", 0.0, 0.0, 0.3747], ["Ga", 0.1667, 0.3333, 0.3747], ["Ga", 0.3333, 0.6667, 0.3747], ["Ga", 0.3333, 0.1667, 0.3747], ["Ga", 0.5, 0.5, 0.3747], ["Ga", 0.6667, 0.8333, 0.3747], ["Ga", 0.5, 0.0, 0.3747], ["Ga", 0.6667, 0.3333, 0.3747], ["Ga", 0.8333, 0.6667, 0.3747], ["Ga", 0.8333, 0.1667, 0.3747], ["N", 0.1667, 0.6667, 0.3611], ["N", 0.3333, 1.0, 0.3611], ["N", 0.1667, 0.1667, 0.3611], ["N", 0.3333, 0.5, 0.3611], ["N", 0.5, 0.8333, 0.3611], ["N", 0.5, 0.3333, 0.3611], ["N", 0.6667, 0.6667, 0.3611], ["N", 0.8333, 1.0, 0.3611], ["N", 0.6667, 0.1667, 0.3611], ["N", 0.8333, 0.5, 0.3611], ["N", 0.0, 0.8333, 0.3611], ["N", 1.0, 0.3333, 0.3611], ["H", 0.3333, 1.0, 0.3395], ["H", 0.1667, 0.1667, 0.3395], ["H", 0.3333, 0.5, 0.3395], ["H", 0.5, 0.8333, 0.3395], ["H", 0.6667, 0.6667, 0.3395], ["H", 0.6667, 0.1667, 0.3395], ["H", 0.8333, 0.5, 0.3395], ["H", 0.0, 0.8333, 0.3395], ["H", 1.0, 0.3333, 0.3395], ["Ga", 0.0006, 0.5009, 0.0008], ["Ga", 0.1669, 0.8348, 0.9999], ["Ga", 0.0004, 0.9987, 0.0009], ["Ga", 0.1629, 0.331, 0.9998], ["Ga", 0.3313, 0.6677, 0.0016], ["Ga", 0.3379, 0.1706, 0.9985], ["Ga", 0.4966, 0.4998, 0.0005], ["Ga", 0.665, 0.8356, 0.0016], ["Ga", 0.5014, 0.9989, 0.0006], ["Ga", 0.6676, 0.3403, 0.9985], ["Ga", 0.8352, 0.6678, 0.9997], ["Ga", 0.8322, 0.1662, 0.0006], ["N", 0.1655, 0.6695, 0.014], ["N", 0.3361, 0.0025, 0.0129], ["N", 0.1692, 0.1656, 0.0129], ["N", 0.3286, 0.4968, 0.0138], ["N", 0.4997, 0.8353, 0.0153], ["N", 0.5012, 0.3358, 0.0135], ["N", 0.6664, 0.6677, 0.0129], ["N", 0.8346, 0.0013, 0.014], ["N", 0.6675, 0.1709, 0.0122], ["N", 0.8325, 0.5013, 0.014], ["N", 0.001, 0.8348, 0.014], ["N", 0.9973, 0.3311, 0.014], ["Ga", 0.1663, 0.6673, 0.0552], ["Ga", 0.3336, 0.0005, 0.0546], ["Ga", 0.1677, 0.1668, 0.0546], ["Ga", 0.3325, 0.4991, 0.0551], ["Ga", 0.4998, 0.8338, 0.0558], ["Ga", 0.5003, 0.3335, 0.0548], ["Ga", 0.6669, 0.6666, 0.0547], ["Ga", 0.8337, 0.0003, 0.0554], ["Ga", 0.6669, 0.1679, 0.0546], ["Ga", 0.8329, 0.5, 0.0549], ["Ga", 0.0001, 0.8333, 0.0551], ["Ga", 0.9999, 0.3332, 0.0551], ["N", 0.0, 0.5, 0.0687], ["N", 0.1667, 0.8333, 0.0687], ["N", 0.0, 0.0, 0.0687], ["N", 0.1667, 0.3333, 0.0687], ["N", 0.3333, 0.6667, 0.0687], ["N", 0.3333, 0.1667, 0.0687], ["N", 0.5, 0.5, 0.0687], ["N", 0.6667, 0.8333, 0.0687], ["N", 0.5, 0.0, 0.0687], ["N", 0.6667, 0.3333, 0.0687], ["N", 0.8333, 0.6667, 0.0687], ["N", 0.8333, 0.1667, 0.0687], ["Ga", 0.0, 0.5, 0.1102], ["Ga", 0.1667, 0.8333, 0.1102], ["Ga", 0.0, 0.0, 0.1102], ["Ga", 0.1667, 0.3333, 0.1102], ["Ga", 0.3333, 0.6667, 0.1102], ["Ga", 0.3333, 0.1667, 0.1102], ["Ga", 0.5, 0.5, 0.1102], ["Ga", 0.6667, 0.8333, 0.1102], ["Ga", 0.5, 0.0, 0.1102], ["Ga", 0.6667, 0.3333, 0.1102], ["Ga", 0.8333, 0.6667, 0.1102], ["Ga", 0.8333, 0.1667, 0.1102], ["N", 0.1667, 0.6667, 0.1237], ["N", 0.3333, 1.0, 0.1237], ["N", 0.1667, 0.1667, 0.1237], ["N", 0.3333, 0.5, 0.1237], ["N", 0.5, 0.8333, 0.1237], ["N", 0.5, 0.3333, 0.1237], ["N", 0.6667, 0.6667, 0.1237], ["N", 0.8333, 1.0, 0.1237], ["N", 0.6667, 0.1667, 0.1237], ["N", 0.8333, 0.5, 0.1237], ["N", 0.0, 0.8333, 0.1237], ["N", 1.0, 0.3333, 0.1237], ["Ga", 0.1667, 0.6667, 0.1652], ["Ga", 0.3333, 1.0, 0.1652], ["Ga", 0.1667, 0.1667, 0.1652], ["Ga", 0.3333, 0.5, 0.1652], ["Ga", 0.5, 0.8333, 0.1652], ["Ga", 0.5, 0.3333, 0.1652], ["Ga", 0.6667, 0.6667, 0.1652], ["Ga", 0.8333, 1.0, 0.1652], ["Ga", 0.6667, 0.1667, 0.1652], ["Ga", 0.8333, 0.5, 0.1652], ["Ga", 0.0, 0.8333, 0.1652], ["Ga", 1.0, 0.3333, 0.1652], ["N", 0.0, 0.5, 0.1788], ["N", 0.1667, 0.8333, 0.1788], ["N", 0.0, 0.0, 0.1788], ["N", 0.1667, 0.3333, 0.1788], ["N", 0.3333, 0.6667, 0.1788], ["N", 0.3333, 0.1667, 0.1788], ["N", 0.5, 0.5, 0.1788], ["N", 0.6667, 0.8333, 0.1788], ["N", 0.5, 0.0, 0.1788], ["N", 0.6667, 0.3333, 0.1788], ["N", 0.8333, 0.6667, 0.1788], ["N", 0.8333, 0.1667, 0.1788], ["Ga", 0.0, 0.5, 0.2203], ["Ga", 0.1667, 0.8333, 0.2203], ["Ga", 0.0, 0.0, 0.2203], ["Ga", 0.1667, 0.3333, 0.2203], ["Ga", 0.3333, 0.6667, 0.2203], ["Ga", 0.3333, 0.1667, 0.2203], ["Ga", 0.5, 0.5, 0.2203], ["Ga", 0.6667, 0.8333, 0.2203], ["Ga", 0.5, 0.0, 0.2203], ["Ga", 0.6667, 0.3333, 0.2203], ["Ga", 0.8333, 0.6667, 0.2203], ["Ga", 0.8333, 0.1667, 0.2203], ["N", 0.1667, 0.6667, 0.2339], ["N", 0.3333, 1.0, 0.2339], ["N", 0.1667, 0.1667, 0.2339], ["N", 0.3333, 0.5, 0.2339], ["N", 0.5, 0.8333, 0.2339], ["N", 0.5, 0.3333, 0.2339], ["N", 0.6667, 0.6667, 0.2339], ["N", 0.8333, 1.0, 0.2339], ["N", 0.6667, 0.1667, 0.2339], ["N", 0.8333, 0.5, 0.2339], ["N", 0.0, 0.8333, 0.2339], ["N", 1.0, 0.3333, 0.2339], ["H", 0.3333, 1.0, 0.2555], ["H", 0.1667, 0.1667, 0.2555], ["H", 0.3333, 0.5, 0.2555], ["H", 0.5, 0.8333, 0.2555], ["H", 0.6667, 0.6667, 0.2555], ["H", 0.6667, 0.1667, 0.2555], ["H", 0.8333, 0.5, 0.2555], ["H", 0.0, 0.8333, 0.2555], ["H", 1.0, 0.3333, 0.2555], ["O", 0.4544, 0.4454, 0.7998], ["O", 0.0815, 0.0605, 0.8639], ["O", 0.3423, 0.855, 0.9113], ["Hf", 0.2777, 0.1266, 0.8769], ["Ge", 0.3818, 0.4785, 0.889], ["Hf", 0.3465, 0.0032, 0.9359], ["O", 0.8608, 0.2154, 0.7335], ["O", 0.0721, 0.2454, 0.6765], ["Ge", 0.4927, 0.8529, 0.8044], ["O", 0.9951, 0.6089, 0.7379], ["O", 0.337, 0.6995, 0.8132], ["O", 0.5513, 0.0053, 0.8249], ["Ge", 0.2776, 0.211, 0.7204], ["Ge", 0.9123, 0.2478, 0.7704], ["O", 0.6657, 0.7342, 0.8641], ["O", 0.4896, 0.9206, 0.7716], ["O", 0.8902, 0.3307, 0.6779], ["Hf", 0.7628, 0.6327, 0.8836], ["O", 0.3368, 0.3085, 0.9015], ["O", 0.3759, 0.1848, 0.9597], ["O", 0.4754, 0.1782, 0.9097], ["O", 0.3538, 0.2363, 0.8426], ["O", 0.8196, 0.0018, 0.6919], ["O", 0.1319, 0.733, 0.7892], ["Ge", 0.9391, 0.0178, 0.8846], ["O", 0.9858, 0.9327, 0.7831], ["O", 0.127, 0.2952, 0.9617], ["Ge", 0.9908, 0.1507, 0.9467], ["Ge", 0.169, 0.1915, 0.6532], ["Ge", 0.9928, 0.3016, 0.6509], ["O", 0.6186, 0.8133, 0.6414], ["O", 0.1319, 0.7701, 0.6322], ["O", 0.8203, 0.7458, 0.6799], ["Hf", 0.5074, 0.3591, 0.9323], ["O", 0.9912, 0.4914, 0.9631], ["O", 0.8213, 0.1246, 0.9592], ["Ge", 0.401, 0.2731, 0.8076], ["Hf", 0.5504, 0.5974, 0.8278], ["Ge", 0.4704, 0.6506, 0.6508], ["O", 0.1837, 0.4635, 0.718], ["O", 0.4863, 0.4981, 0.9611], ["O", 0.9869, 0.9954, 0.9602], ["Ge", 0.1673, 0.6726, 0.822], ["O", 0.1876, 0.7284, 0.8572], ["Ge", 0.7481, 0.3672, 0.6708], ["O", 0.6075, 0.7859, 0.8044], ["O", 0.0169, 0.428, 0.7624], ["O", 0.3824, 0.5123, 0.8541], ["O", 0.8663, 0.6813, 0.9614], ["O", 0.515, 0.0029, 0.9603], ["O", 0.8257, 0.4974, 0.6969], ["O", 0.1741, 0.8696, 0.961], ["O", 0.5872, 0.2416, 0.6833], ["Hf", 0.4175, 0.1153, 0.6618], ["O", 0.4469, 0.6743, 0.7422], ["O", 0.7145, 0.2854, 0.8465], ["O", 0.6437, 0.843, 0.9629], ["Ge", 0.6406, 0.1801, 0.8154], ["O", 0.3918, 0.3927, 0.7246], ["O", 0.7714, 0.2022, 0.7922], ["O", 0.8196, 0.5008, 0.7836], ["O", 0.6032, 0.8356, 0.9148], ["Hf", 0.0038, 0.837, 0.9346], ["Hf", 0.6826, 0.249, 0.8906], ["O", 0.3413, 0.097, 0.7284], ["Ge", 0.3615, 0.533, 0.7183], ["Hf", 0.7938, 0.5151, 0.8255], ["Hf", 0.8888, 0.6927, 0.7142], ["Ge", 0.7605, 0.0312, 0.7234], ["O", 0.8779, 0.8559, 0.9028], ["O", 0.5505, 0.5534, 0.9086], ["O", 0.0391, 0.4782, 0.6329], ["O", 0.2663, 0.1584, 0.7852], ["O", 0.3235, 0.6654, 0.6356], ["O", 0.5803, 0.9625, 0.7163], ["Hf", 0.8613, 0.4889, 0.9362], ["Hf", 0.0062, 0.46, 0.7143], ["O", 0.8601, 0.3519, 0.9088], ["O", 0.3461, 0.6754, 0.9641], ["O", 0.4424, 0.6247, 0.6866], ["O", 0.7294, 0.3969, 0.6353], ["O", 0.3094, 0.1759, 0.6333], ["O", 0.1588, 0.3217, 0.6302], ["Ge", 0.994, 0.5697, 0.776], ["O", 0.7928, 0.014, 0.8685], ["O", 0.4769, 0.8248, 0.863], ["O", 0.5504, 0.2564, 0.8006], ["O", 0.1169, 0.1495, 0.7374], ["O", 0.7457, 0.6613, 0.8088], ["O", 0.992, 0.1499, 0.9105], ["O", 0.7769, 0.7036, 0.7443], ["O", 0.6566, 0.0798, 0.9106], ["Ge", 0.2467, 0.9226, 0.7143], ["O", 0.0063, 0.5164, 0.8186], ["O", 0.6315, 0.4933, 0.851], ["O", 0.8554, 0.1664, 0.6324], ["O", 0.6719, 0.3738, 0.9592], ["O", 0.3597, 0.0115, 0.8637], ["O", 0.3082, 0.9345, 0.6797], ["Ge", 0.4537, 0.8378, 0.7389], ["O", 0.3178, 0.5591, 0.9109], ["Hf", 0.826, 0.8937, 0.6591], ["Ge", 0.157, 0.6479, 0.6496], ["Ge", 0.6496, 0.9849, 0.9412], ["O", 0.1819, 0.9907, 0.9132], ["O", 0.2875, 0.8061, 0.7306], ["Ge", 0.0971, 0.1051, 0.774], ["O", 0.4936, 0.0592, 0.6316], ["O", 0.8972, 0.6495, 0.8552], ["O", 0.0711, 0.8682, 0.7144], ["O", 0.2701, 0.1822, 0.6828], ["O", 0.8284, 0.807, 0.6201], ["O", 0.1161, 0.615, 0.6845], ["O", 0.9346, 0.662, 0.9115], ["Ge", 0.3397, 0.8527, 0.8745], ["Ge", 0.635, 0.8637, 0.8778], ["O", 0.4817, 0.5192, 0.6337], ["Hf", 0.4698, 0.654, 0.9393], ["Hf", 0.7846, 0.8076, 0.7778], ["O", 0.6819, 0.4297, 0.9052], ["O", 0.7723, 0.9594, 0.7553], ["O", 0.0266, 0.0289, 0.6398], ["O", 0.0222, 0.2013, 0.7874]]}, "definitions": "The barrier for holes is the channel's valence edge less the insulator's, and that for electrons is the insulator's conduction edge less the channel's. By our own rule, the glass's valence edge passes over one filled level for every 20 anions, which in oxides usually puts it 0.2 to 0.7 eV under the highest, and with nitrogen can put it further. Its conduction edge passes over up to as many empty levels that are spread over fewer than ten atoms.", "run_times": ["r²SCAN and HSE06 on the channel's crystal (4 atoms): 11 s on 16 vCPUs (Intel Xeon).", "melt, quench and vibrations of the glass with PET-MAD, 6 runs (105 atoms): 1,406 to 3,034 s each on 4 vCPUs (AMD EPYC).", "r²SCAN relaxation of the glass in the DFT code, 6 runs (105 atoms): 197 to 761 s each on 16 vCPUs (Intel Xeon).", "levels of the glass in the DFT code, once with HSE06 and twice with dielectric-dependent PBE0, 6 runs (105 atoms): 681 to 1,047 s each on 16 vCPUs (Intel Xeon).", "melt and quench of the insulator on the channel with PET-MAD, 10 runs (291 atoms): 1,148 to 2,631 s each on 16 vCPUs (AMD EPYC).", "r²SCAN relaxation of the stack in the DFT code, 10 runs (381 atoms): 416 to 1,495 s each on 16 vCPUs (Intel Xeon)."]}